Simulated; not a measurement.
{"formula": "C8H4O4Sn", "space_group": "C2", "property": "band gap", "method": {"name": "HSE06, without phonons or spin–orbit coupling, but for the values that name the coupling", "program": "dft", "known_error": "In our tests on 150 semiconductors to which it gave 1 to 4 eV, HSE06 missed the measured gap by 0.3 eV on average, and was up to about 1 eV too narrow in ionic ones."}, "notes": ["HSE06's band edges were sought on its k-mesh, at points where the ground state's bands lie at or near their edges, and where its own levels pointed to a narrower gap. So a place that symmetry doesn't fix is usually taken from those bands, and is only rough.", "The change that spin–orbit coupling makes to the gap is from HSE06 made self-consistent with it.", "Coordinates of k are in the reciprocal axes of the conventional cell."], "structure": {"cell": {"a": 14.114, "b": 4.783, "c": 12.671, "beta": 118.56}, "sites": [["Sn", "4c", 0.1362, -0.0147, 0.045], ["H", "4c", 0.0849, 0.0389, 0.6417], ["H", "4c", 0.0999, 0.2273, 0.473], ["H", "4c", 0.2079, 0.6442, 0.296], ["H", "4c", 0.247, 0.0349, 0.4395], ["C", "4c", 0.0199, 0.3993, 0.1557], ["C", "4c", 0.02, 0.9506, 0.6536], ["C", "4c", 0.0401, 0.6277, 0.244], ["C", "4c", 0.0428, 0.739, 0.7377], ["C", "4c", 0.0839, 0.057, 0.4101], ["C", "4c", 0.1445, 0.7332, 0.3102], ["C", "4c", 0.1572, 0.6424, 0.8043], ["C", "4c", 0.1663, 0.9492, 0.3916], ["O", "4c", 0.0736, 0.2927, 0.8946], ["O", "4c", 0.0969, 0.3326, 0.1366], ["O", "4c", 0.1935, 0.4832, 0.7549], ["O", "4c", 0.2189, 0.742, 0.9101]], "relaxed_in": "r²SCAN+rVV10", "starting_structure": "a measured one from the Crystallography Open Database"}, "values": {"band_gap_eV": 3.42, "gap_type": "indirect, but nearly direct", "valence_top_at": "near k = (0, 0.4, 0)", "conduction_bottom_at": "zone-boundary point k = (0.5, 0.5, −0.5)", "least_direct_gap_eV": 3.45, "least_direct_gap_at": "zone-boundary point k = (0.5, 0.5, −0.5)", "band_gap_with_spin_orbit_eV": 3.42, "least_direct_gap_with_spin_orbit_eV": 3.44}, "ground_state": {"method": "r²SCAN+rVV10", "program": "dft", "energy_above_hull_meV_per_atom": 233, "band_gap_eV": 2.63, "band_gap_with_spin_orbit_eV": 2.63, "magnetic_order": "none"}, "run_times": {"this_property": ["HSE06 single point with band energies, 2 runs (34 atoms): 27 s (15 k-points, bands at 2 k-points) and 63 s (30 k-points, bands at 5 k-points) on 16 vCPUs (AMD EPYC).", "HSE06+SOC single point with band energies (34 atoms, 15 k-points, bands at 2 k-points): 2.5 min on 32 vCPUs (AMD EPYC).", "Together these used 1.8 vCPU-hours."]}}